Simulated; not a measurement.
{"formula": "La2RuN3", "space_group": "Immm", "property": "altermagnetism and spin splitting", "method": {"name": "r²SCAN", "program": "dft", "known_error": "Its classing of a given order agreed with a second analysis for all 137 antiferromagnets in our tests, so it is as sure as the calculated order and structure."}, "notes": ["The remaining notes are on the crystal's structure and ground state.", "r²SCAN can give a metal moments that are too large, or that the real one lacks, and can choose the wrong order."], "caution": "The crystal's structure or ground state is in some doubt; see the notes after the results.", "structure": {"cell": {"a": 3.694, "b": 3.88, "c": 13.013}, "sites": [["La", "4i", 0, 0, 0.3519], ["Ru", "2a", 0, 0, 0], ["N", "2d", 0.5, 0, 0.5], ["N", "4i", 0, 0, 0.1606]], "relaxed_in": "r²SCAN", "starting_structure": "a calculated one, made by putting other elements into a structure from the Materials Project or the Crystallography Open Database and relaxing it with the learned potential PET-OMat"}, "values": {"is_altermagnet": false, "largest_spin_moment_within_a_sphere_μB": 0.99}, "ground_state": {"method": "r²SCAN", "program": "dft", "energy_above_hull_meV_per_atom": 0, "magnetic_order": "antiferromagnetic"}, "notes_on_the_results": {"notes": ["In the calculated order, spins are opposed in all of the Ru–Ru pairs at 3.69 Å and in all at 3.88 Å. The real crystal's pattern can be another.", "It isn't an altermagnet, since a translation takes one spin's atoms to the other's, which makes the two spins' bands the same at every k-point. None of the orders that were searched is one.", "The remaining notes are on the crystal's structure and ground state.", "The ground state's bands, in r²SCAN, touch or overlap only slightly, and that functional can close a real gap.", "The ground state leaves out spin–orbit coupling, which is strong on Ru, and can change or remove the moments, and with them the order and any gap."]}}